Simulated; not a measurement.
{"material": "ZrO2 with N on 3.12% of the anion sites and compensating vacancies on 1.56% of the O sites, as a (001) film at 0% biaxial strain", "series": ["Fluorite oxides with 2 N on anion sites and 1 anion vacancy, in a cell of 32 formula units, as a (001) film at 0% strain: the host changes", "ZrO2 with 2 N on anion sites and 1 anion vacancy, in a cell of 32 formula units, as a (001) film: the strain changes"], "method": "Plane-wave PAW DFT in our DFT code, with static nuclei, in a neutral periodic cell of 32 formula units, Zr32O61N2. Structures were searched with the learned potential PET-MAD, which also proposed the steps, and relaxed on r²SCAN+rVV10's forces at the k-point (¼, ¼, ¼). Values in r²SCAN, PBEsol and LDA are each relaxed again in that functional, on its own lattice, and HSE06's are single points on the r²SCAN+rVV10 structures. Energies, gaps and charges are taken on four k-points that include Γ, after a search for lower electronic states, which also tries spin in the main method, and in the others if the gap is narrow. A gap is between the last filled and the first empty level there, a defect's included. The smooth cutoff is centred at 570 eV, or 510 eV in HSE06. The film is a bulk cell with no surfaces, whose plane is held at this strain from the same composition's stress-free polar phase (positive is tensile). It can stretch and shear out of that plane. The polar phase's long axis is a, its polar and spacer layers alternate along b, and its polar axis is c. Space groups are those of the pure oxides. Each phase was tested for a plateau by relaxing its atoms further, towards 0.001 eV/Å, and then its cell if they moved, and any fall of over 0.5 meV per formula unit was kept. Coordinations are Hoppe's effective ones, with their weighted bond lengths. PET-MAD tried each compensating vacancy or guest anion on each site in turn, separately in each stress-free phase. The search for the tetragonal phase leans against forms in which Hf and Zr lose their eighth bond, and of two searches for a sevenfold phase, one that keeps it whole is preferred to one that half collapses. Each rival phase is clamped to the same plane, in the lowest of the orientations that fit it best. The polar phase has the film's named orientation, and is listed again in its own lowest one, which is the fair match for its rivals. Lattices are in the first one's axes. The orientations that are tried follow the pure phase's shape and symmetry, so with dopants or vacancies an untried one can lie lower. The other methods keep the main one's orientations, which needn't be their lowest, as the functionals differ in how far they favour a denser one. A phase that wasn't found may last in an orientation that fits less well. Two cells' levels are lined up by the mean electrostatic potential at their O atoms. There is no vibrational, surface or interface energy.", "known_errors": ["The checks against measurements give mean differences, for r²SCAN+rVV10 unless another method is named. Our marks were set beforehand. A value's is in brackets, and changes between compositions or stresses have to be within 50% of their size, with 80% going the right way.", "The polar phase's lattice constants, against measured ones of HfO2 with Ce, Y or Zr and of ZrO2: 0.6% off on 16 values (mark 1%). This met our marks.", "The HSE06 gap, against a film of Hf0.5Zr0.5O2: 6% too high on 1 value (mark 10%). This met our marks.", "The tetragonal phase's energy over the monoclinic's at 0 K, against the heats of that change in hot HfO2 and ZrO2: 28% too high on 2 values (mark 30%); the change is 98% off. This missed our marks.", "Whether the dopants with which one lab found a high remanent polarisation (Y, La, Sr, Ba, Nd, Sm and Er) favour polar over monoclinic HfO2, at 6.25%, more than those with a low one (Al, Ga, In, Mg, Co and Ni): 42 of 42 pairs go the right way. This met our marks. The order within either group wasn't tested.", "Which way HfO2's phases move with more Y, Sr, Ba, Mg or Ce, against experiment: 5 of 6 go the right way. This met our marks. The wrong one is Mg's.", "Other dopants weren't checked, nor the effects of vacancies or strain.", "VASP's r²SCAN+rVV10 differs by 6% on 23 energies (of 36 meV per formula unit on average).", "In undoped crystals, on 33 energies (of 47 meV per formula unit on average), the differences from the RPA are 6% for r²SCAN+rVV10, 33% for r²SCAN, 13% for PBEsol, 35% for LDA and 50% for HSE06.", "A doped cell's stress-free phases are searched twice, the second time harder. So a lower form may remain.", "Another quasi-random arrangement of the dopants changed 84 energies between phases by 24% on average, and 28 meV per formula unit at most."], "energy_over_the_polar_phase_meV_per_formula_unit": {"monoclinic (P2₁/c)": {"r²SCAN+rVV10": -35.1, "r²SCAN": -48.7, "PBEsol": -50.9, "LDA": -39.1, "HSE06": -59.8, "methods_agree_on_the_sign": "yes"}, "antipolar orthorhombic (Pbca)": {"r²SCAN+rVV10": -9.3, "r²SCAN": -6.1, "PBEsol": -7.3, "LDA": -8.8, "HSE06": -3.5, "methods_agree_on_the_sign": "yes"}, "tetragonal (P4₂/nmc)": {"r²SCAN+rVV10": 18.7, "r²SCAN": 22.7, "PBEsol": 21.4, "LDA": 9.1, "HSE06": 25.6, "methods_agree_on_the_sign": "yes"}, "best-oriented polar": {"r²SCAN+rVV10": 0.0, "r²SCAN": 0.0, "PBEsol": 0.0, "LDA": 0.0, "HSE06": 0.0, "methods_agree_on_the_sign": "too close to tell"}}, "lowest_of_these": {"r²SCAN+rVV10": "monoclinic", "r²SCAN": "monoclinic", "PBEsol": "monoclinic", "LDA": "monoclinic", "HSE06": "monoclinic"}, "changes": {"from": "ZrO2 with N on 3.12% of the anion sites and compensating vacancies on 1.56% of the O sites, stress-free", "the monoclinic (P2₁/c) phase's energy over that of the polar phase in the film's named orientation, in meV per formula unit": {"r²SCAN+rVV10": 5.8, "r²SCAN": 7.9, "PBEsol": 6.5, "LDA": 5.5, "HSE06": 10.2, "methods_agree_on_the_sign": "yes"}, "the antipolar orthorhombic (Pbca) phase's energy over that of the polar phase in the film's named orientation, in meV per formula unit": {"r²SCAN+rVV10": 1.2, "r²SCAN": 1.3, "PBEsol": 1.1, "LDA": 0.9, "HSE06": 1.8, "methods_agree_on_the_sign": "too close to tell"}, "the tetragonal (P4₂/nmc) phase's energy over that of the polar phase in the film's named orientation, in meV per formula unit": {"r²SCAN+rVV10": 8.1, "r²SCAN": 6.0, "PBEsol": 9.0, "LDA": 15.1, "HSE06": 7.5, "methods_agree_on_the_sign": "yes"}, "the polar phase's gap, in eV": {"r²SCAN+rVV10": 0.0, "r²SCAN": -0.01, "PBEsol": 0.0, "LDA": 0.0, "HSE06": 0.0, "methods_agree_on_the_sign": "too close to tell"}, "the polar phase's last filled and first empty levels, in eV": {"HSE06": [0.0, 0.0]}}, "phases": {"polar orthorhombic (Pca2₁)": {"search": "PET-MAD relaxed 17 starts, of which 17 kept this phase, and r²SCAN+rVV10 refined 1.", "r²SCAN+rVV10": {"a_b_c_A": [5.266, 5.064, 5.102], "angles_deg": [89.9, 90.3, 90.0], "volume_per_cation_site_A3": 34.02, "by_element": {"Zr": {"coordination": 6.7, "bond_A": 2.146, "bader_charge_e": 2.67}, "O": {"coordination": 3.4, "bond_A": 2.146, "bader_charge_e": -1.35}, "N": {"coordination": 3.8, "bond_A": 2.138, "bader_charge_e": -1.69}}, "mean_anion_shifts_from_fluorite_A": {"tetragonal_along_a": 0.342, "polar_along_c": 0.273, "antipolar_along_c": 0.265}, "mean_stress_in_the_plane_GPa": 0.0, "rms_shift_from_the_pure_phase_A": 0.08}, "r²SCAN": {"a_b_c_A": [5.281, 5.075, 5.115], "angles_deg": [89.9, 90.3, 90.0]}, "PBEsol": {"a_b_c_A": [5.252, 5.054, 5.089], "angles_deg": [89.9, 90.3, 90.0]}, "LDA": {"a_b_c_A": [5.208, 5.02, 5.05], "angles_deg": [89.9, 90.3, 90.0]}, "gap_eV": {"r²SCAN+rVV10": 3.68, "r²SCAN": 3.72, "PBEsol": 3.3, "LDA": 3.27, "HSE06": 4.64}, "lowest_sites_found": [{"what": "N", "bonded_sites": ["Zr", "Zr", "Zr", "Zr"], "nearest_vacancy_A": 4.2}, {"what": "N", "bonded_sites": ["Zr", "Zr", "Zr", "Zr"], "nearest_vacancy_A": 2.5}, {"what": "anion vacancy", "bonded_sites": ["Zr", "Zr", "Zr"]}]}, "monoclinic (P2₁/c)": {"search": "PET-MAD relaxed 20 starts, of which 20 kept this phase, and r²SCAN+rVV10 refined 2.", "r²SCAN+rVV10": {"a_b_c_A": [5.266, 5.064, 5.298], "angles_deg": [98.7, 89.9, 90.0], "volume_per_cation_site_A3": 34.92, "by_element": {"Zr": {"coordination": 6.6, "bond_A": 2.14, "bader_charge_e": 2.67}, "N": {"coordination": 3.8, "bond_A": 2.138, "bader_charge_e": -1.71}, "O": {"coordination": 3.4, "bond_A": 2.14, "bader_charge_e": -1.34}}, "mean_stress_in_the_plane_GPa": -1.1}, "r²SCAN": {"a_b_c_A": [5.281, 5.075, 5.325], "angles_deg": [98.8, 89.9, 90.0]}, "PBEsol": {"a_b_c_A": [5.252, 5.054, 5.302], "angles_deg": [99.0, 89.9, 90.0]}, "LDA": {"a_b_c_A": [5.208, 5.02, 5.252], "angles_deg": [99.0, 89.9, 90.0]}, "gap_eV": {"r²SCAN+rVV10": 3.78, "r²SCAN": 3.84, "PBEsol": 3.39, "LDA": 3.35, "HSE06": 4.77}, "last_filled_and_first_empty_levels'_shifts_from_the_polar_phase_eV": {"HSE06": [-0.05, 0.08]}, "lowest_sites_found": [{"what": "N", "bonded_sites": ["Zr", "Zr", "Zr", "Zr"], "nearest_vacancy_A": 4.0}, {"what": "N", "bonded_sites": ["Zr", "Zr", "Zr", "Zr"], "nearest_vacancy_A": 2.5}, {"what": "anion vacancy", "bonded_sites": ["Zr", "Zr", "Zr"]}]}, "antipolar orthorhombic (Pbca)": {"search": "PET-MAD relaxed 18 starts, of which 18 kept this phase, and r²SCAN+rVV10 refined 2.", "r²SCAN+rVV10": {"a_b_c_A": [5.266, 5.064, 5.093], "angles_deg": [89.9, 89.8, 90.0], "volume_per_cation_site_A3": 33.96, "by_element": {"Zr": {"coordination": 6.7, "bond_A": 2.152, "bader_charge_e": 2.67}, "O": {"coordination": 3.4, "bond_A": 2.151, "bader_charge_e": -1.35}, "N": {"coordination": 3.8, "bond_A": 2.135, "bader_charge_e": -1.68}}, "mean_stress_in_the_plane_GPa": 1.5}, "r²SCAN": {"a_b_c_A": [5.281, 5.075, 5.106], "angles_deg": [89.9, 89.8, 90.0]}, "PBEsol": {"a_b_c_A": [5.252, 5.054, 5.08], "angles_deg": [89.9, 89.8, 90.0]}, "LDA": {"a_b_c_A": [5.208, 5.02, 5.042], "angles_deg": [89.9, 89.8, 90.0]}, "gap_eV": {"r²SCAN+rVV10": 3.58, "r²SCAN": 3.64, "PBEsol": 3.2, "LDA": 3.17, "HSE06": 4.55}, "last_filled_and_first_empty_levels'_shifts_from_the_polar_phase_eV": {"HSE06": [0.05, -0.05]}, "lowest_sites_found": [{"what": "N", "bonded_sites": ["Zr", "Zr", "Zr", "Zr"], "nearest_vacancy_A": 4.2}, {"what": "N", "bonded_sites": ["Zr", "Zr", "Zr", "Zr"], "nearest_vacancy_A": 2.5}, {"what": "anion vacancy", "bonded_sites": ["Zr", "Zr", "Zr"]}]}, "tetragonal (P4₂/nmc)": {"search": "PET-MAD relaxed 17 starts, of which 17 kept this phase, and r²SCAN+rVV10 refined 1.", "r²SCAN+rVV10": {"a_b_c_A": [5.266, 5.064, 5.08], "angles_deg": [89.6, 90.5, 90.0], "volume_per_cation_site_A3": 33.87, "by_element": {"Zr": {"coordination": 6.4, "bond_A": 2.151, "bader_charge_e": 2.68}, "O": {"coordination": 3.3, "bond_A": 2.15, "bader_charge_e": -1.35}, "N": {"coordination": 3.8, "bond_A": 2.166, "bader_charge_e": -1.74}}, "mean_stress_in_the_plane_GPa": 1.5, "rms_shift_from_the_pure_phase_A": 0.11, "share_of_Hf_and_Zr_with_eight_bonds_of_those_that_vacancies_allow": 0.96}, "r²SCAN": {"a_b_c_A": [5.281, 5.075, 5.094], "angles_deg": [89.5, 90.7, 90.0]}, "PBEsol": {"a_b_c_A": [5.252, 5.054, 5.066], "angles_deg": [89.5, 90.6, 90.0]}, "LDA": {"a_b_c_A": [5.208, 5.02, 5.022], "angles_deg": [89.6, 90.4, 90.0]}, "gap_eV": {"r²SCAN+rVV10": 3.96, "r²SCAN": 4.0, "PBEsol": 3.56, "LDA": 3.49, "HSE06": 4.92}, "last_filled_and_first_empty_levels'_shifts_from_the_polar_phase_eV": {"HSE06": [0.22, 0.49]}, "lowest_sites_found": [{"what": "N", "bonded_sites": ["Zr", "Zr", "Zr", "Zr"], "nearest_vacancy_A": 2.6}, {"what": "anion vacancy", "bonded_sites": ["Zr", "Zr", "Zr", "Zr"]}, {"what": "N", "bonded_sites": ["Zr", "Zr", "Zr", "Zr"], "nearest_vacancy_A": 2.6}]}, "best-oriented polar": {"search": "PET-MAD relaxed 18 starts, of which 18 kept this phase, and r²SCAN+rVV10 refined 2.", "r²SCAN+rVV10": {"a_b_c_A": [5.266, 5.064, 5.102], "angles_deg": [89.9, 90.3, 90.0], "volume_per_cation_site_A3": 34.02, "by_element": {"Zr": {"coordination": 6.7, "bond_A": 2.146, "bader_charge_e": 2.67}, "O": {"coordination": 3.4, "bond_A": 2.146, "bader_charge_e": -1.35}, "N": {"coordination": 3.8, "bond_A": 2.138, "bader_charge_e": -1.69}}, "mean_stress_in_the_plane_GPa": 0.0}, "r²SCAN": {"a_b_c_A": [5.281, 5.075, 5.115], "angles_deg": [89.9, 90.3, 90.0]}, "PBEsol": {"a_b_c_A": [5.252, 5.054, 5.089], "angles_deg": [89.9, 90.3, 90.0]}, "LDA": {"a_b_c_A": [5.208, 5.02, 5.05], "angles_deg": [89.9, 90.3, 90.0]}, "gap_eV": {"r²SCAN+rVV10": 3.68, "r²SCAN": 3.72, "PBEsol": 3.3, "LDA": 3.27, "HSE06": 4.64}, "last_filled_and_first_empty_levels'_shifts_from_the_polar_phase_eV": {"HSE06": [0.0, 0.0]}}, "non-polar orthorhombic (Pbcn)": {"not_found": "It wasn't found without stress, so it wasn't tried as a film."}}, "r²SCAN+rVV10_structure_of_the_polar_phase": {"cell_A": [[10.532, 0.0, 0.0], [0.0, 10.129, 0.0], [-0.046, 0.016, 10.205]], "fractional_positions": {"Zr": "0.0143 0.0073 0.0003; 0.0269 0.0287 0.5137; 0.9846 0.2435 0.2494; 0.9870 0.2433 0.7508; 0.0175 0.5056 0.9947; 0.0118 0.5167 0.4964; 0.9887 0.7305 0.2349; 0.9835 0.7402 0.7492; 0.2324 0.0077 0.2491; 0.2339 0.0103 0.7503; 0.2654 0.2401 0.0002; 0.2650 0.2418 0.4990; 0.2361 0.5064 0.2508; 0.2328 0.5084 0.7466; 0.2664 0.7415 0.9977; 0.2648 0.7427 0.4977; 0.5157 0.0087 0.9995; 0.5169 0.0097 0.4992; 0.4857 0.2410 0.2485; 0.4844 0.2409 0.7508; 0.5164 0.5066 0.0031; 0.5108 0.5043 0.5017; 0.4841 0.7414 0.2494; 0.4819 0.7409 0.7508; 0.7371 0.0078 0.2483; 0.7362 0.0088 0.7487; 0.7658 0.2412 0.0015; 0.7666 0.2417 0.5000; 0.7397 0.5135 0.2580; 0.7342 0.5040 0.7528; 0.7637 0.7408 0.9995; 0.7498 0.7341 0.5077", "O": "0.1345 0.1423 0.1256; 0.1212 0.1487 0.3720; 0.1153 0.1428 0.8793; 0.0677 0.4094 0.1781; 0.1826 0.4127 0.4312; 0.0626 0.4162 0.6838; 0.1840 0.4077 0.9275; 0.1360 0.6398 0.1204; 0.1195 0.6458 0.3695; 0.1309 0.6468 0.6209; 0.1165 0.6439 0.8726; 0.0657 0.9086 0.1790; 0.1639 0.9027 0.4251; 0.0691 0.9059 0.6776; 0.1815 0.9082 0.9304; 0.3845 0.1046 0.1252; 0.3665 0.1027 0.3756; 0.3884 0.1061 0.6253; 0.3659 0.1066 0.8758; 0.3172 0.3389 0.1804; 0.4357 0.3383 0.4276; 0.3189 0.3432 0.6790; 0.4344 0.3392 0.9325; 0.3855 0.6062 0.1257; 0.3648 0.6064 0.3758; 0.3811 0.6070 0.6248; 0.3652 0.6054 0.8751; 0.3163 0.8396 0.1793; 0.4309 0.8432 0.4275; 0.3181 0.8424 0.6764; 0.4323 0.8416 0.9278; 0.6343 0.1429 0.1248; 0.6189 0.1436 0.3751; 0.6353 0.1421 0.6251; 0.6164 0.1424 0.8750; 0.5681 0.4099 0.1829; 0.6858 0.4131 0.4359; 0.5660 0.4069 0.6811; 0.6835 0.4085 0.9316; 0.6372 0.6445 0.1302; 0.6083 0.6406 0.3794; 0.6284 0.6383 0.6311; 0.6146 0.6432 0.8788; 0.5691 0.9079 0.1774; 0.6917 0.9069 0.4248; 0.5724 0.9031 0.6733; 0.6823 0.9071 0.9252; 0.8847 0.1085 0.1264; 0.8718 0.1013 0.3781; 0.8818 0.1091 0.6287; 0.8654 0.1053 0.8770; 0.8156 0.3416 0.1838; 0.9320 0.3440 0.4282; 0.8155 0.3389 0.6811; 0.9328 0.3391 0.9328; 0.8850 0.6015 0.1206; 0.8787 0.6040 0.6299; 0.8649 0.6065 0.8758; 0.8231 0.8439 0.1756; 0.8255 0.8473 0.6640; 0.9314 0.8401 0.9257", "N": "0.1341 0.1479 0.6264; 0.8707 0.6384 0.3784"}}, "run_times": ["one phase's search with PET-MAD, and its r²SCAN+rVV10 relaxations in our DFT code, 2 runs (95 atoms): 1,116 to 1,237 s each on 4 vCPUs (AMD EPYC).", "one phase's search with PET-MAD, and its r²SCAN+rVV10 relaxations in our DFT code, 8 runs (95 atoms): 667 to 4,152 s each on 8 vCPUs (AMD EPYC).", "tighter r²SCAN+rVV10 relaxations of the phases in our DFT code, 6 runs (95 atoms): 46 to 92 s each on 8 vCPUs (AMD EPYC 9755, Intel Xeon).", "one phase's r²SCAN+rVV10 relaxations in our DFT code as a clamped film, with starts and steps from PET-MAD, 5 runs (95 atoms): 141 to 625 s each on 8 vCPUs (AMD EPYC, Intel Xeon).", "r²SCAN+rVV10 single points in our DFT code, with a search for lower electronic states and Bader charges (95 atoms): 1,565 s on 8 vCPUs (AMD EPYC 9755).", "the phases, bands and saddle relaxed again in r²SCAN, in our DFT code, with steps from PET-MAD (95 atoms): 1,618 s on 8 vCPUs (AMD EPYC 9755).", "tighter r²SCAN relaxations of the phases in our DFT code (95 atoms): 242 s on 8 vCPUs (AMD EPYC 9755).", "r²SCAN single points in our DFT code, with a search for lower electronic states (95 atoms): 840 s on 8 vCPUs (AMD EPYC 9755).", "the phases, bands and saddle relaxed again in PBEsol, in our DFT code, with steps from PET-MAD (95 atoms): 1,096 s on 8 vCPUs (AMD EPYC 9755).", "tighter PBEsol relaxations of the phases in our DFT code (95 atoms): 256 s on 8 vCPUs (AMD EPYC 9755).", "PBEsol single points in our DFT code, with a search for lower electronic states (95 atoms): 240 s on 8 vCPUs (AMD EPYC 9755).", "the phases, bands and saddle relaxed again in LDA, in our DFT code, with steps from PET-MAD (95 atoms): 1,510 s on 8 vCPUs (AMD EPYC 9755).", "tighter LDA relaxations of the phases in our DFT code (95 atoms): 215 s on 8 vCPUs (AMD EPYC 9755).", "LDA single points in our DFT code, with a search for lower electronic states (95 atoms): 209 s on 8 vCPUs (AMD EPYC 9755).", "HSE06 single points in our DFT code, with a search for lower electronic states (95 atoms): 58 s on one H100."]}